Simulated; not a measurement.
{"formula": "MnPt2Zn8", "space_group": "Immm", "property": "orbital make-up of the electronic states", "method": {"name": "r²SCAN, with Löwdin's projections of the states", "program": "our DFT code", "known_error": "In our tests on 61 crystals, our DFT code and VASP agreed within 0.05 eV on a centre and 1 point on a share nine times in ten, but another choice of orbitals often changes a share by 10 to 60% of itself, and typically moves a centre by 0.1 eV, or by 0.3 for an early metal's d and 0.7 for a metal's p."}, "notes": ["Our DFT code projects the states on free atoms' orbitals, made orthogonal by Löwdin's method, and our own script averages over energy, so counts and shares are approximate.", "A shell's centre is the mean energy of the middle 80% of its filled states, over all its element's atoms, and its marks are the means around their 10% and 90% points. Its count includes its share of the bonds, so a formally empty shell has one too.", "In our tests against measurement (in arXiv:1505.05245 and arXiv:2007.11150), r²SCAN put the d states of Zn and Cd 1.6 to 3.2 eV too high.", "Energies are from the Fermi level, and states are counted down to −12 eV, or −17 for Zn 3d. A shell may have gaps between its marks, so its centre is a mean and needn't be a level. Weight in a distant band can pull a mark far out, and the centre too.", "Densities of states are of both spins, and are converged to about 5%, except beside narrow peaks and in dips. Those at the Fermi level are averaged over about 0.1 eV, so beside a steep edge they take in its tail.", "These states are calculated without spin–orbit coupling, which would split Pt 5d.", "The remaining notes are on the crystal's structure and ground state.", "r²SCAN can give a metal moments that are too large, or that the real one lacks, and can choose the wrong order."], "caution": "Some of these results are doubtful; see the notes after them.", "structure": {"cell": {"a": 4.289, "b": 7.106, "c": 10.477}, "sites": [["Mn", "2a", 0, 0, 0], ["Pt", "4i", 0, 0, 0.278], ["Zn", "4h", 0, 0.1837, 0.5], ["Zn", "4j", 0.5, 0, 0.1386], ["Zn", "8l", 0, 0.3081, 0.1425]], "relaxed_in": "r²SCAN", "starting_structure": "a calculated one from the Alexandria database"}, "values": {"filled_shells": {"Mn 3d": {"electrons_per_atom": 5.8, "centre_eV": -3.03, "lower_mark_eV": -4.9, "upper_mark_eV": -1.0}, "Pt 5d": {"electrons_per_atom": 9.4, "centre_eV": -3.63, "lower_mark_eV": -6.1, "upper_mark_eV": -2.2}, "Zn 3d": {"electrons_per_atom": 10.0, "centre_eV": -7.6, "lower_mark_eV": -8.2, "upper_mark_eV": -7.0}}, "states_at_the_fermi_level_per_eV_per_atom": 0.27, "mean_states_per_eV_per_atom_in_ranges_from_the_fermi_level": {"−1.5 to 0 eV": 0.33, "−0.3 to 0 eV": 0.28, "0 to 0.3 eV": 0.23, "0 to 1.5 eV": 0.34}, "shares_at_the_fermi_level_percent": {"Mn 3d": 16, "Pt 5d": 10, "Zn 3d": 2, "the rest": 73}, "states_at_the_fermi_level_per_eV_per_atom_of_its_element": {"Mn 3d": 0.47, "Pt 5d": 0.14, "Zn 3d": 0.006}}, "ground_state": {"method": "r²SCAN", "program": "our DFT code", "energy_above_hull_meV_per_atom": 42, "magnetic_order": "antiferromagnetic"}, "notes_on_the_results": {"notes": ["Within 1.5 eV of the Fermi level the density of states, per eV and atom and averaged over about 0.1 eV, is highest (0.45) at +1.15 eV. Within 1.5 eV of the Fermi level it is lowest (0.21) at +0.30 eV.", "The rest of the states lies in shells that aren't named, such as most elements' outer s, or in no orbital, as between the atoms. At the Fermi level it is so large that the named shells are a poor description. Most metals' empty p shells aren't projected on, so their neighbours' counts and shares take in part of that weight."]}, "run_times": {"this_property": ["Our DFT code, r²SCAN single point with density of states (22 atoms, 160 k-points, 1,050-point k-mesh for the density of states, spin-polarised): 1.7 min on 16 vCPUs (AMD EPYC)."]}}